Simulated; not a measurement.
{"formula": "Mg3AgZn", "space_group": "Cmcm", "property": "relaxed structure and formation energy", "method": {"name": "r²SCAN", "program": "dft", "known_error": "On alloys and other crystals with few anions or none in our tests, it missed measured formation enthalpies by 0.05 eV per atom and volumes by 1.5% on average. Its competing phases and elements may have used any of our builds. Put on one zero, their energies agreed within 0.13 meV per atom in nine of ten, but about one magnetic run in fifty ended in another state."}, "notes": ["A learned potential took the relaxation's first steps, and DFT finished it. No distortion of lower symmetry was looked for, except any that an order of spins or orbitals brings, so the crystal may be unstable against one.", "The hull is built from a list of measured and predicted phases of these elements, in the same method. Most of those were relaxed by a learned potential and then loosely by DFT, which in a few left the potential's cell as it was.", "In our tests the cohesive energies of 22 transition metals missed by 0.4 eV per atom on average, and a compound carries its elements' errors in proportion.", "The states at the Fermi level are averaged over about 0.1 eV.", "A label such as Mg1 counts that element's sites, in the structure's order.", "The formation energy is relative to hcp Mg, fcc Ag and hcp Zn.", "Our list of phases has no other structure of this formula, so none was compared."], "values": {"formation_energy_eV_per_atom": -0.106, "energy_above_hull_meV_per_atom": 44, "cohesive_energy_eV_per_atom": 2.0, "band_gap_eV": 0.0, "states_at_fermi_level_per_eV_per_atom": 0.3, "unenhanced_sommerfeld_coefficient_mJ_per_K2_per_mol_of_atoms": 0.71, "density_g_per_cm3": 4.38, "volume_Å3_per_atom": 18.67, "magnetic_order": "none", "dimensions_of_bonding": 3, "is_polar": false, "nearest_neighbours_Å": {"Mg–Ag": 2.81, "Mg–Zn": 2.83}, "neighbours": {"Mg1": "2 Ag at 2.83 Å, 2 Zn at 2.83 Å and 9 Mg (4 at 3.15, 4 at 3.27 and 1 at 3.29 Å)", "Mg2": "4 Zn (2 at 2.84 and 2 at 2.85 Å), 4 Ag at 2.86 Å and 6 Mg (4 at 3.27, 1 at 3.28 and 1 at 3.29 Å)", "Mg3": "2 Ag at 2.81 Å, 2 Zn at 2.83 Å and 9 Mg at 3.15 to 3.28 Å", "Ag": "8 Mg (2 at 2.81, 2 at 2.83 and 4 at 2.86 Å) and 5 Zn (4 at 3.27 and 1 at 3.34 Å)", "Zn": "8 Mg (4 at 2.83, 2 at 2.84 and 2 at 2.85 Å) and 5 Ag (4 at 3.27 and 1 at 3.34 Å)"}, "lowest_mixture_of_other_formulas": [{"formula": "Mg2Ag", "space_group": "Fd-3m", "share_of_atoms": 0.425, "formation_energy_eV_per_atom": -0.16, "structure_is_from": "Alexandria"}, {"formula": "MgZn2", "space_group": "P6_3/mmc", "share_of_atoms": 0.3, "formation_energy_eV_per_atom": -0.165, "structure_is_from": "the Materials Project"}, {"formula": "Mg26Ag7", "space_group": "Fm-3", "share_of_atoms": 0.275, "formation_energy_eV_per_atom": -0.117, "structure_is_from": "the Materials Project"}], "energy_above_that_mixture_meV_per_atom": 44}, "structure": {"cell": {"a": 4.62, "b": 17.439, "c": 4.635}, "sites": [["Mg", "4c", 0, 0.0611, 0.25], ["Mg", "4c", 0, 0.2499, 0.25], ["Mg", "4c", 0, 0.4383, 0.25], ["Ag", "4c", 0, 0.8462, 0.25], ["Zn", "4c", 0, 0.6548, 0.25]], "relaxed_in": "r²SCAN", "before_relaxation": {"source": "a calculated one from the Alexandria database", "space_group": "Cmcm", "cell": {"a": 4.629, "b": 17.889, "c": 4.621}, "sites": [["Mg", "4c", 0, 0.0603, 0.25], ["Mg", "4c", 0, 0.2501, 0.25], ["Mg", "4c", 0, 0.4391, 0.25], ["Ag", "4c", 0, 0.8461, 0.25], ["Zn", "4c", 0, 0.6546, 0.25]]}}, "notes_on_the_results": {"notes": ["No lower state came from starting with parallel spins."]}, "run_times": {"relaxation_and_ground_state": ["The learned potential PET-MAD, first guess at the structure, which DFT may not use (10 atoms): 9 s on 4 vCPUs (AMD EPYC).", "r²SCAN single point, 5 runs (10 atoms): from 10 s (160 k-points, light settings) to 24 s (540 k-points) on 4 vCPUs (AMD EPYC), summing to 80 s.", "r²SCAN relaxation, 2 runs (10 atoms): 9 s (224 k-points, 5 steps) and 20 s (540 k-points, 6 steps) on 16 vCPUs (AMD EPYC).", "r²SCAN single point with band energies (10 atoms, 280 k-points, bands at 214 k-points): 9 s on 16 vCPUs (AMD EPYC).", "Together these used 16 vCPU-minutes."]}}